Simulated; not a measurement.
{"formula": "HfTiO4", "space_group": "P2/c", "property": "surface energy and band edges", "of": {"face": "(0 0 1)", "termination": "half a plane of O, with O at 0.48 Å, HfTi at 1.27 Å, O at 2.07 Å and 2 O at 2.52 Å beneath it as cut"}, "method": {"name": "r²SCAN on a slab", "program": "dft"}, "notes": ["The cut leaves half of one plane on each side, and a face that ends in a whole plane can have very different values.", "The cut breaks 15.9 Hf–O (2.11 to 2.35 Å) and 7.9 Ti–O (1.94 Å) bonds per nm², for the two new faces together.", "The slab is bare and stoichiometric. A learned potential (PET-OMat) chose its cut and starting positions, from which r²SCAN relaxed it.", "The values leave out spin–orbit coupling.", "The remaining notes are on the crystal's structure and ground state.", "In a wide-gap oxide of Ti, V, Nb, Ta, Mo or W, the gap in r²SCAN is typically 0 to 15% below the measured edge of absorption, by our tests."], "caution": "Some of these results are doubtful; see the notes after them.", "structure": {"cell": {"a": 4.884, "b": 5.163, "c": 5.021, "beta": 97}, "sites": [["Hf", "2e", 0, 0.2369, 0.25], ["Ti", "2f", 0.5, 0.6971, 0.25], ["O", "4g", 0.2377, 0.0764, 0.5902], ["O", "4g", 0.2544, 0.4355, 0.9944]], "relaxed_in": "r²SCAN", "starting_structure": "a calculated one from the Alexandria database", "slab": {"atoms": 36, "thickness_A": 15.0, "surface_cell": {"a": 4.88, "b": 5.16, "gamma": 90.0}}}, "values": {"surface_energy_J_per_m2": null, "ionisation_energy_eV": null, "electron_affinity_eV": null}, "ground_state": {"method": "r²SCAN", "program": "dft", "energy_above_hull_meV_per_atom": 17, "magnetic_order": "none"}, "notes_on_the_results": {"notes": ["More than 3.5 Å below the face, neighbouring atoms move 0.9 Å against each other as the slab relaxes, so it may no longer be a piece of this crystal. So its figures are unreliable, and none is given as a value."], "on_the_method": {"known_error": "None applies, since it gives no value."}}, "run_times": {"this_property": ["The learned potential PET-OMat, first guess at the structure, which DFT may not use (12 atoms): 12 s on 4 vCPUs (AMD EPYC).", "The learned potential PET-OMat, screening and relaxations of candidate slabs, 4 runs (at most 128 atoms): from 43 s (1 face) to 6.0 min (12 faces) on 16 vCPUs, summing to 10 min.", "r²SCAN relaxation in a fixed cell, 7 runs (cell with vacuum): from 12 s (24 atoms, 16 k-points, 8 steps) to 43 s (72 atoms, 12 k-points, 7 steps) on 16 vCPUs (AMD EPYC), summing to 3.1 min.", "r²SCAN single point, 7 runs: from 8 s (12 atoms, 100 k-points) to 21 s (24 atoms, 20 k-points, cell with vacuum) on 4 vCPUs (AMD EPYC), summing to 98 s.", "r²SCAN single point, 6 runs (cell with vacuum): from 13 s (48 atoms, 6 k-points) to 43 s (72 atoms, 16 k-points) on 16 vCPUs (AMD EPYC), summing to 2.0 min.", "r²SCAN single point with band energies, 3 runs (cell with vacuum): from 31 s (36 atoms, 20 k-points, bands at 38 k-points) to 73 s (72 atoms, 16 k-points, bands at 29 k-points) on 16 vCPUs (AMD EPYC), summing to 2.3 min.", "r²SCAN single point with band energies, 2 runs (12 atoms, bands at 1 k-point): 7 s (40 k-points) and 8 s (60 k-points) on 4 vCPUs (AMD EPYC).", "HSE06 single point with band energies (12 atoms, 40 k-points, bands at 5 k-points): 14 s on 16 vCPUs (AMD EPYC).", "HSE06 single point, 3 runs (cell with vacuum): from 92 s (24 atoms, 9 k-points) to 7.6 min (48 atoms, 6 k-points) on 16 vCPUs (AMD EPYC), summing to 11 min.", "Together these used 7.9 vCPU-hours.", "These runs were for 4 cuts of its faces together."]}}